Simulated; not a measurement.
{"subject": "A step of wet etching: the Al–O bond of AlF₂(H₂O)–OAl(OH)₂(H₂O), attacked in water by F⁻, with 3 further water molecules", "context": "The cluster is a free molecule that stands for one site of Al₂O₃, with no lattice to hold it. A metal starts with at most four neighbours here, fewer than it has in many solids, and so may react far more easily than its film. Its levels include its uptake of water, which is taken to be fast, so they aren't like for like with a nonmetal's. It can take up only the case's own few waters, which it shares with any second metal, so it may still have too few. The etchant is met in ammonium fluoride and buffered HF. Clusters and etchants are crossed systematically, so this needn't be a workable etch, and one step's rate isn't a film's etch rate.", "cluster_smiles": "[OH][Al]([OH])(<-[OH2])[O:2][Al:1](<-[OH2])([F])[F]", "etchant_smiles": "[F-:3]", "numbered_atoms": "1 is the centre, 2 leaves it, and 3 or an atom like it attacks. Protons on N, O, S and halogens are free to move, so the names are of the starting forms.", "total_charge": -1, "method": {"search": "A learned potential (OrbMol-v2), with a correction for the solvent that we fitted to DFT, searched at random for the complexes, intermediates and saddles, with protons passing directly or by way of the other molecules. It kept only paths on which the named etchant breaks the named bond, though a water may bind the centre too, and which leave the cluster's other bonds whole. So an attack by another of the molecules, on another bond or on a capping group may be faster. It also left out structures with a further bridge to a metal, which can be much lower. Most of that search ran on a quicker network that we taught to copy the potential, which then refined the lowest. A second search tried more of the waters on each metal, and other ways of sharing them and their protons, at the minima and saddles of the likelier paths, and a third did so again at those that then seemed to decide the barrier. DFT converged those that seemed clearly lower, and ωB97M-V chose among them. B3LYP-D4 binds each of a metal's ligands about 10 kJ/mol more weakly than ωB97M-V. That, and its liking for H₃O⁺, were then allowed for in choosing those forms, the paths and the side wells. All structures are closed shells, so no path by way of radicals, or of the solid's own electrons and holes, was searched.", "structures_and_vibrations": "B3LYP-D4 in PySCF, in a C-PCM continuum of water with SMD's radii (but at least 2 Å for metals), then converged the lowest candidates, followed each saddle downhill to both its ends by relaxations in short steps, and gave the vibrations, by differences of its forces. Its basis is def2-SVP on H to F, and def2-TZVP on heavier atoms without the main groups' f functions, with diffuse functions on N, chalcogens and halogens. Every structure, vibration and energy here is from DFT or beyond. ", "energies": "Final energies are single points by PySCF, in the def2-TZVPD basis with density fitting, in SMD's continuum of water at 25 °C, with SMD18's radii for Br and I and at least 2 Å for each metal. Elements past Kr have def2's scalar-relativistic core potentials, and there is no other relativity, no spin–orbit coupling and no counterpoise correction. The second continuum is C-PCM, with 1.2 times the van der Waals radii (1.32 Å for H, and at least 2.4 Å for metals) and no surface tensions. The values in a vacuum are on the same structures. There most ions with two or more negative charges don't bind their last electrons, which only the basis holds in. CCSD(T) is a composite estimate of its basis limit in a vacuum, with ωB97M-V's solvation energy added: Hartree–Fock in quadruple zeta, MP2's correlation extrapolated from triple and quadruple zeta (both by PySCF), and Psi4's DLPNO-CCSD(T) less its local MP2 in triple zeta, with its normal cut-offs, but for a tight one on pairs and looser ones on triples. The bases are jun-cc-pV(n+d)Z for H, B to F and Al to Cl, cc-pwCVnZ for the d block, and aug-cc-pwCVnZ less its highest diffuse shell for the heavier p block, with core potentials from Cu on. The d block's outer cores and the heavier p block's d shells are correlated, and other cores are frozen. On 14 small reactions of ours, the local approximation was 0.014 eV (0.6% of their mean size) from canonical CCSD(T) on average, and at most 0.04 eV (3%), and bound every complex a little too weakly.", "charges_and_bond_orders": "Charges, Wiberg's bond orders (both in intrinsic atomic orbitals) and frontier levels are ωB97M-V's in SMD. Atoms are numbered by their lines in that point's own structure, and angles are in degrees.", "free_energies": "A free energy adds to each method's energy the zero-point and thermal terms of a rigid rotor and harmonic oscillator, with Grimme's free-rotor entropy for soft modes, at 1 mol/L. Each state is the lowest arrangement that was found for it, with no symmetry number or entropy of conformers, so values are for one bond. Changes of conformer and of hydrogen bonds, the moves of protons away from an intermediate's centre or within the reactants' and products' complexes, and a metal's uptake of water are all taken to be fast.", "barriers_and_rates": "The barrier is the largest rise in free energy along the path, from the separate reactants, their complex, or any intermediate that is reached before that rise's top. B3LYP-D4, with estimated thermal terms, judges which minima off the path are so reached. But where such a minimum seemed deep enough to raise the barrier, and its way in lay within about 30 kJ/mol of that top, ωB97M-V at 25 °C settles it for all methods. Every method's barrier is along the path that is lowest by ωB97M-V, which needn't be its own lowest. Rates are Eyring's, with no tunnelling or recrossing. The continuum is that of pure water at 25 °C at every temperature, which is a rough stand-in for a hot or concentrated bath, and its own entropy is counted in the energy. Bringing molecules together costs a gas's entropy here, so a barrier from the separate reactants probably grows too fast with temperature, by roughly 15 kJ/mol in 100 K, and these rates give no reliable activation energy."}, "known_errors": "These calculations missed their check against measurements, in every method. On 31 measured rates of molecules in water, ωB97M-V's barriers are 13 kJ/mol (17%) off on average, which is over a hundredfold in rate. It orders 49 of 53 clearly different pairs of molecules' rates rightly, but its differences are about as far off as the measured ones are large. Against 19 etch rates of Si, Ge and their compounds, each taken as one site's barrier, it's 27 kJ/mol (30%) off, and orders only 16 of 21 clear pairs rightly, so it doesn't predict selectivities. Its 22 activation energies are 30 kJ/mol (51%) too low on average. No molecule tested an oxidation, fluoride's attack on Si, or any bond of Si or Ge but Si–O, and nothing tested HfO₂, ZrO₂, a low-k film or any III–V compound but AlN. For metals, ωB97M-V's barriers are 15 kJ/mol (29%) too low on average for eight exchanges on dissolved Al and Ga. Against nine etch rates of metals' oxides they are 44 (54%) too low, and order only 8 of 14 clear pairs rightly. In our own tests, three new searches in place of the one, with an earlier and less thorough way of following them up, moved 102 barriers by 4 kJ/mol (6%) on average, 13 of them by over 10, and by at most 26. Converging and vibrating the structures again in a triple-zeta basis on every atom moved 21 smaller cases' barriers by 1.2 kJ/mol (1.4%) on average, and by at most 4. The forces leave out the grid's response. Adding it, on a finer grid, moved 34 structures' free energies by 0.3 kJ/mol on average (0.4% of a typical barrier), and by at most 3.", "separate_reactants": {"about": "The zero of every level is the cluster alone at 1 mol/L, and the etchant together with its waters at 1 mol/L, each in the continuum. The cluster's form has OH(Al) and OH(Al)(Al) in place of the named form's O(Al)(Al) and OH₂(Al), since none was found that is clearly lower by ωB97M-V. Its metal has taken up no more water there, so the other levels include any that it then binds.", "cluster": {"centre": "Al6", "centre's_charge": 1.68, "centre's_neighbours": [{"atoms": "Al6–O5", "group": "OH(Al), which leaves", "length_ang": 1.817, "bond_order": 0.43, "charge": -0.9, "hydrogen_bonds_accepted": 0}, {"atoms": "Al6–O7", "group": "OH", "length_ang": 1.753, "bond_order": 0.56, "charge": -0.91, "hydrogen_bonds_accepted": 1, "angle_from_the_leaving_atom": 101}, {"atoms": "Al6–F8", "group": "F", "length_ang": 1.693, "bond_order": 0.57, "charge": -0.66, "hydrogen_bonds_accepted": 0, "angle_from_the_leaving_atom": 108}, {"atoms": "Al6–F9", "group": "F", "length_ang": 1.693, "bond_order": 0.57, "charge": -0.66, "hydrogen_bonds_accepted": 0, "angle_from_the_leaving_atom": 110}], "highest_filled_eV": -11.103, "lowest_empty_eV": 0.405}, "etchant_with_its_waters": {"molecules": "F⁻ + 3 H₂O", "highest_filled_eV": -11.043, "imaginary_modes_counted_as_real_per_cm": ["44i"]}}, "mechanism": "binding first: the metal takes a new group, beside its waters or in place of one, and the bond breaks afterwards", "lowest_path_found": [{"point": "the reactants' complex", "molecules": "Al₂H₁₀O₇F₂ + F⁻ + H₂O", "free_energy_at_25_C_kJ_per_mol": {"ωB97M-V": -25.3, "PBE0-D3(BJ)": -18.0, "r²SCAN-D4": -35.8, "LC-ωPBE-D3(BJ)": -18.4, "ωB97M-V in C-PCM": -48.7}, "energy_without_thermal_terms_by_ωB97M-V_kJ_per_mol": -119.2, "centre": "Al6", "centre's_charge": 1.51, "centre's_neighbours": [{"atoms": "Al6–O5", "group": "OH(Al), which leaves", "length_ang": 1.921, "bond_order": 0.37, "charge": -0.92, "hydrogen_bonds_accepted": 0}, {"atoms": "Al6–O7", "group": "OH₂", "length_ang": 1.99, "bond_order": 0.32, "charge": -0.73, "hydrogen_bonds_accepted": 0, "angle_from_the_leaving_atom": 85}, {"atoms": "Al6–F8", "group": "F", "length_ang": 1.77, "bond_order": 0.47, "charge": -0.7, "hydrogen_bonds_accepted": 0, "angle_from_the_leaving_atom": 171}, {"atoms": "Al6–F9", "group": "F", "length_ang": 1.767, "bond_order": 0.48, "charge": -0.7, "hydrogen_bonds_accepted": 0, "angle_from_the_leaving_atom": 93}, {"atoms": "Al6–O12", "group": "OH₂", "length_ang": 1.98, "bond_order": 0.34, "charge": -0.74, "hydrogen_bonds_accepted": 0, "angle_from_the_leaving_atom": 89}, {"atoms": "Al6–O13", "group": "OH₂", "length_ang": 1.956, "bond_order": 0.35, "charge": -0.73, "hydrogen_bonds_accepted": 0, "angle_from_the_leaving_atom": 90}]}, {"point": "saddle 1", "what": "Between the two ends of its descents, Al6–F10 forms and H25 moves from F10 to O13.", "unstable_mode_per_cm": "144i", "that_mode_mostly_changes": ["Al6–F10", "O13–H25"], "free_energy_at_25_C_kJ_per_mol": {"ωB97M-V": 13.4, "PBE0-D3(BJ)": 13.5, "r²SCAN-D4": 1.8, "LC-ωPBE-D3(BJ)": 20.7, "ωB97M-V in C-PCM": -5.0}, "energy_without_thermal_terms_by_ωB97M-V_kJ_per_mol": -64.7, "centre": "Al6", "centre's_charge": 1.56, "centre's_neighbours": [{"atoms": "Al6–O5", "group": "OH(Al), which leaves", "length_ang": 1.814, "bond_order": 0.43, "charge": -0.92, "hydrogen_bonds_accepted": 0}, {"atoms": "Al6–O7", "group": "OH", "length_ang": 1.751, "bond_order": 0.63, "charge": -0.99, "hydrogen_bonds_accepted": 0, "angle_from_the_leaving_atom": 118}, {"atoms": "Al6–F8", "group": "F", "length_ang": 1.714, "bond_order": 0.54, "charge": -0.67, "hydrogen_bonds_accepted": 0, "angle_from_the_leaving_atom": 112}, {"atoms": "Al6–F9", "group": "F", "length_ang": 1.739, "bond_order": 0.5, "charge": -0.69, "hydrogen_bonds_accepted": 0, "angle_from_the_leaving_atom": 99}, {"atoms": "Al6–F10", "group": "FH", "length_ang": 2.378, "bond_order": 0.17, "charge": -0.57, "hydrogen_bonds_accepted": 0, "angle_from_the_leaving_atom": 81}], "other_changing_bonds": [{"atoms": "F10–H25", "length_ang": 1.101, "bond_order": 0.45}, {"atoms": "O13–H25", "length_ang": 1.257, "bond_order": 0.38}]}, {"point": "intermediate 1", "what": "an intermediate with the bond whole, and a new group other than water on the metal", "molecules": "Al₂H₈O₆F₃⁻ + 2 H₂O", "free_energy_at_25_C_kJ_per_mol": {"ωB97M-V": -55.1, "PBE0-D3(BJ)": -44.1, "r²SCAN-D4": -59.7, "LC-ωPBE-D3(BJ)": -45.0, "ωB97M-V in C-PCM": -77.8}, "energy_without_thermal_terms_by_ωB97M-V_kJ_per_mol": -142.4, "centre": "Al6", "centre's_charge": 1.51, "centre's_neighbours": [{"atoms": "Al6–O5", "group": "OH(Al), which leaves", "length_ang": 1.942, "bond_order": 0.34, "charge": -0.89, "hydrogen_bonds_accepted": 0}, {"atoms": "Al6–O7", "group": "OH₂", "length_ang": 1.998, "bond_order": 0.32, "charge": -0.73, "hydrogen_bonds_accepted": 0, "angle_from_the_leaving_atom": 88}, {"atoms": "Al6–F8", "group": "F", "length_ang": 1.772, "bond_order": 0.47, "charge": -0.7, "hydrogen_bonds_accepted": 0, "angle_from_the_leaving_atom": 173}, {"atoms": "Al6–F9", "group": "F", "length_ang": 1.779, "bond_order": 0.47, "charge": -0.7, "hydrogen_bonds_accepted": 0, "angle_from_the_leaving_atom": 87}, {"atoms": "Al6–F10", "group": "F", "length_ang": 1.8, "bond_order": 0.44, "charge": -0.66, "hydrogen_bonds_accepted": 1, "angle_from_the_leaving_atom": 91}, {"atoms": "Al6–O12", "group": "OH₂", "length_ang": 2.004, "bond_order": 0.31, "charge": -0.72, "hydrogen_bonds_accepted": 0, "angle_from_the_leaving_atom": 86}]}, {"point": "saddle 2", "what": "Between the two ends of its descents, Al6–O5 breaks.", "unstable_mode_per_cm": "86i", "that_mode_mostly_changes": ["O5–Al6"], "free_energy_at_25_C_kJ_per_mol": {"ωB97M-V": -16.6, "PBE0-D3(BJ)": -10.9, "r²SCAN-D4": -27.6, "LC-ωPBE-D3(BJ)": -6.2, "ωB97M-V in C-PCM": -39.2}, "energy_without_thermal_terms_by_ωB97M-V_kJ_per_mol": -105.8, "centre": "Al6", "centre's_charge": 1.56, "centre's_neighbours": [{"atoms": "Al6–O5", "group": "OH(Al), which leaves", "length_ang": 2.88, "bond_order": 0.08, "charge": -0.92, "hydrogen_bonds_accepted": 1}, {"atoms": "Al6–O7", "group": "OH₂", "length_ang": 1.905, "bond_order": 0.38, "charge": -0.73, "hydrogen_bonds_accepted": 0, "angle_from_the_leaving_atom": 80}, {"atoms": "Al6–F8", "group": "F", "length_ang": 1.729, "bond_order": 0.52, "charge": -0.68, "hydrogen_bonds_accepted": 0, "angle_from_the_leaving_atom": 174}, {"atoms": "Al6–F9", "group": "F", "length_ang": 1.75, "bond_order": 0.49, "charge": -0.68, "hydrogen_bonds_accepted": 0, "angle_from_the_leaving_atom": 71}, {"atoms": "Al6–F10", "group": "F", "length_ang": 1.763, "bond_order": 0.47, "charge": -0.66, "hydrogen_bonds_accepted": 1, "angle_from_the_leaving_atom": 85}, {"atoms": "Al6–O12", "group": "OH₂", "length_ang": 1.945, "bond_order": 0.36, "charge": -0.74, "hydrogen_bonds_accepted": 0, "angle_from_the_leaving_atom": 81}]}, {"point": "the products' complex", "molecules": "AlH₆O₃F₃ + AlH₄O₄⁻ + H₂O", "free_energy_at_25_C_kJ_per_mol": {"ωB97M-V": -41.3, "PBE0-D3(BJ)": -30.6, "r²SCAN-D4": -47.8, "LC-ωPBE-D3(BJ)": -31.2, "ωB97M-V in C-PCM": -61.8}, "energy_without_thermal_terms_by_ωB97M-V_kJ_per_mol": -133.0, "centre": "Al6", "centre's_charge": 1.51, "centre's_neighbours": [{"atoms": "Al6–O5", "group": "OH(Al), which leaves", "length_ang": 4.063, "bond_order": 0, "charge": -0.9, "hydrogen_bonds_accepted": 2}, {"atoms": "Al6–O7", "group": "OH₂", "length_ang": 1.997, "bond_order": 0.32, "charge": -0.73, "hydrogen_bonds_accepted": 0}, {"atoms": "Al6–F8", "group": "F", "length_ang": 1.78, "bond_order": 0.46, "charge": -0.71, "hydrogen_bonds_accepted": 0}, {"atoms": "Al6–F9", "group": "F", "length_ang": 1.777, "bond_order": 0.47, "charge": -0.71, "hydrogen_bonds_accepted": 0}, {"atoms": "Al6–F10", "group": "F", "length_ang": 1.777, "bond_order": 0.47, "charge": -0.71, "hydrogen_bonds_accepted": 0}, {"atoms": "Al6–O11", "group": "OH₂", "length_ang": 1.972, "bond_order": 0.34, "charge": -0.74, "hydrogen_bonds_accepted": 0}, {"atoms": "Al6–O12", "group": "OH₂", "length_ang": 2.002, "bond_order": 0.32, "charge": -0.72, "hydrogen_bonds_accepted": 0}]}], "barrier": {"at_25_C_kJ_per_mol": {"ωB97M-V": 38.7, "PBE0-D3(BJ)": 33.2, "r²SCAN-D4": 37.6, "LC-ωPBE-D3(BJ)": 39.0, "ωB97M-V in C-PCM": 43.7}, "range_over_the_methods_kJ_per_mol": 10.5, "that_range_as_percent_of_ωB97M-V's_barrier": 27, "by_ωB97M-V_it_runs": "from the reactants' complex to saddle 1", "its_parts_by_ωB97M-V_kJ_per_mol": {"energy_in_a_vacuum": 89.8, "the_continuum": -35.4, "zero_point_energy": -13.3, "thermal_enthalpy": 1.3, "minus_T_times_entropy": -3.8}, "the_same_rise_by_the_structures'_B3LYP-D4_kJ_per_mol": 29.0}, "rates": [{"celsius": 25, "barrier_by_ωB97M-V_kJ_per_mol": 38.7, "log10_of_the_rate_per_second_with_1_mol_per_L_of_etchant": {"ωB97M-V": 6.0, "PBE0-D3(BJ)": 7.0, "r²SCAN-D4": 6.2, "LC-ωPBE-D3(BJ)": 6.0, "ωB97M-V in C-PCM": 5.1}}, {"celsius": 80, "barrier_by_ωB97M-V_kJ_per_mol": 39.7, "log10_of_the_rate_per_second_with_1_mol_per_L_of_etchant": {"ωB97M-V": 7.0, "PBE0-D3(BJ)": 7.8, "r²SCAN-D4": 7.3, "LC-ωPBE-D3(BJ)": 6.9, "ωB97M-V in C-PCM": 6.4}}], "ways_into_side_wells": [{"from": "intermediate 1", "to": "an intermediate with the bond whole, and a new group other than water on the metal", "point": "saddle 3", "what": "Between the two ends of its descents, H18 moves from O5 to O7.", "unstable_mode_per_cm": "221i", "that_mode_mostly_changes": ["O5–H18"], "free_energy_at_25_C_kJ_per_mol": {"ωB97M-V": 3.7, "PBE0-D3(BJ)": -3.6, "r²SCAN-D4": -12.9, "LC-ωPBE-D3(BJ)": 8.5, "ωB97M-V in C-PCM": -15.2}, "energy_without_thermal_terms_by_ωB97M-V_kJ_per_mol": -75.9, "centre": "Al6", "centre's_charge": 1.6, "centre's_neighbours": [{"atoms": "Al6–O5", "group": "O(Al), which leaves", "length_ang": 1.704, "bond_order": 0.66, "charge": -1.15, "hydrogen_bonds_accepted": 0}, {"atoms": "Al6–F8", "group": "F", "length_ang": 1.724, "bond_order": 0.51, "charge": -0.65, "hydrogen_bonds_accepted": 1, "angle_from_the_leaving_atom": 114}, {"atoms": "Al6–F9", "group": "F", "length_ang": 1.711, "bond_order": 0.54, "charge": -0.67, "hydrogen_bonds_accepted": 0, "angle_from_the_leaving_atom": 114}, {"atoms": "Al6–F10", "group": "F", "length_ang": 1.72, "bond_order": 0.52, "charge": -0.67, "hydrogen_bonds_accepted": 0, "angle_from_the_leaving_atom": 108}], "other_changing_bonds": [{"atoms": "O5–H18", "length_ang": 2.221, "bond_order": 0}]}], "net_reaction": {"about": "That bond's reaction with the neutral reagent, between separate molecules in the continuum with no explicit water, each at 1 mol/L but for water, which is pure. The form of [OH][Al]([OH])(<-[OH2])[O][Al](<-[OH2])([F])[F] that is used has OH(Al) and OH(Al)(Al) in place of the named form's O(Al)(Al) and OH₂(Al), since none was found that is clearly lower by ωB97M-V. Against eight measured equilibria, ωB97M-V's net reactions are 28 kJ/mol (109%) too favourable for the four in which HF replaces a borate's OH, and 6 (47%) off on average for the rest. Against the NBS tables (Wagman et al., J. Phys. Chem. Ref. Data 11, Suppl. 2, 1982), ωB97M-V in SMD hydrates a lone HF 14 kJ/mol (43%) too weakly, and a water 4 kJ/mol (16%) too strongly, which by itself makes the side with HF too high.", "smiles": "F + [OH][Al]([OH])(<-[OH2])[O][Al](<-[OH2])([F])[F] >> [OH2]->[Al]([F])([F])[F] + [OH][Al]([OH])([OH])<-[OH2]", "free_energy_at_25_C_kJ_per_mol": {"ωB97M-V": -16.5, "PBE0-D3(BJ)": -9.5, "r²SCAN-D4": -12.7, "LC-ωPBE-D3(BJ)": -12.8, "CCSD(T)": -19.3, "ωB97M-V in C-PCM": -3.6}, "energy_without_thermal_terms_by_ωB97M-V_kJ_per_mol": 0.8}, "other_saddles_or_held_points": {"about": "These are the structures' own B3LYP-D4 energies, with no thermal terms, above the reactants' complex. None is on the paths above.", "list": [{"between": ["the reactants' complex", "an intermediate with the bond whole, and a new group other than water on the metal"], "is_a_saddle": true, "energy_kJ_per_mol": 56.3, "changing_bonds_ang": ["Al–F 2.46"]}]}, "starts_in_the_search": 10668, "series": ["MF₂(H₂O)–OM(OH)₂(H₂O), in which what changes is the element M", "AlF₂(H₂O)–OAl(OH)₂(H₂O) with each etchant"], "structures_ang": {"the separate cluster": ["O 0.246 2.043 1.744", "Al 0.892 0.700 0.873", "O 0.935 1.002 -0.944", "O 2.445 0.309 1.514", "O -0.216 -0.752 0.807", "Al -1.362 -1.384 -0.453", "O -0.749 -0.586 -1.889", "F -1.219 -3.070 -0.473", "F -2.950 -0.953 -0.053", "H -0.648 2.347 1.539", "H 0.955 1.908 -1.293", "H -0.199 -1.282 1.624", "H 2.963 -0.393 1.098", "H -1.347 -0.319 -2.601", "H 0.253 0.431 -1.492"], "the reactants' complex": ["O -1.177 1.821 -1.792", "Al 0.202 0.709 -1.837", "O 2.484 0.339 1.015", "O 1.695 1.478 -1.303", "O -0.163 -0.480 -0.537", "Al -1.319 -0.582 0.994", "O 0.002 0.630 1.860", "F -2.217 -0.497 2.516", "F -2.428 -1.706 0.201", "F 1.782 -2.096 0.240", "O 0.285 -0.016 -3.427", "O -0.225 -2.085 1.677", "O -2.307 0.976 0.344", "H -1.747 1.871 -2.572", "H 2.373 -0.613 0.765", "H 2.241 1.952 -1.943", "H 0.593 -1.109 -0.407", "H -0.037 0.629 2.828", "H 0.973 0.546 1.596", "H 1.072 -0.530 -3.652", "H 2.332 0.816 0.158", "H -0.694 -2.934 1.644", "H 0.649 -2.209 1.155", "H -1.954 1.398 -0.514", "H -2.414 1.691 0.990"], "saddle 1": ["O -1.867 1.863 1.903", "Al -0.559 1.348 0.869", "O -0.128 2.417 -0.465", "O 0.986 1.070 1.687", "O -1.121 -0.224 0.163", "Al -1.367 -1.830 0.969", "O -0.389 -2.200 2.374", "F -1.853 -3.038 -0.145", "F -2.878 -1.513 1.768", "F 0.704 -2.282 -0.109", "O -0.821 -0.378 -2.472", "O 1.474 1.072 -2.109", "O 2.231 -0.486 -0.031", "H -1.726 2.644 2.454", "H -0.853 2.815 -0.967", "H 0.950 0.653 2.559", "H 1.852 0.104 0.695", "H 0.529 -2.427 2.177", "H -1.017 -0.291 -0.833", "H 0.055 0.067 -2.553", "H -0.668 -1.296 -2.745", "H 0.928 1.696 -1.547", "H 2.020 1.618 -2.693", "H 2.097 0.047 -0.859", "H 1.426 -1.450 -0.090"], "intermediate 1": ["O 0.647 1.039 1.702", "Al 1.514 0.286 0.361", "O 2.202 1.429 -0.786", "O 2.629 -0.900 1.019", "O 0.190 -0.477 -0.578", "Al -1.713 -0.848 -0.463", "O -1.704 0.044 1.325", "F -3.476 -0.969 -0.334", "F -1.593 -1.492 -2.117", "F -1.402 -2.415 0.366", "O 0.869 -2.989 1.725", "O -1.982 0.999 -1.193", "O 0.035 2.591 -1.888", "H 1.018 0.964 2.591", "H 2.935 1.995 -0.508", "H 3.324 -1.242 0.439", "H 0.459 -0.807 -1.449", "H -1.936 -0.574 2.035", "H -0.819 0.461 1.591", "H 0.061 -2.758 1.215", "H 1.522 -2.294 1.486", "H -2.605 1.562 -0.711", "H -1.200 1.577 -1.438", "H 0.134 2.599 -2.852", "H 0.890 2.219 -1.537"], "saddle 2": ["O 2.910 1.300 -1.611", "Al 1.663 0.829 -0.465", "O 2.296 0.229 1.074", "O 0.627 2.261 -0.242", "O 0.612 -0.494 -0.978", "Al -2.194 -0.220 -0.390", "O -1.471 0.142 1.335", "F -3.883 0.072 -0.162", "F -1.989 -0.525 -2.101", "F -2.125 -1.928 0.042", "O 0.455 -1.266 2.289", "O -1.781 1.651 -0.728", "O 0.378 -2.973 0.057", "H 3.628 0.673 -1.769", "H 2.863 0.812 1.596", "H 0.945 3.127 -0.529", "H 0.190 -0.445 -1.847", "H -0.732 -0.450 1.738", "H -1.259 1.057 1.578", "H 0.462 -2.033 1.671", "H 1.201 -0.698 1.941", "H -0.810 1.966 -0.557", "H -2.002 1.926 -1.632", "H -0.598 -2.898 0.072", "H 0.614 -2.114 -0.381"], "the products' complex": ["O -0.334 0.446 -2.862", "Al 2.080 0.208 0.184", "O 3.755 0.672 -0.023", "O 1.630 -1.412 -0.369", "O 1.090 1.373 -0.740", "Al -2.256 -0.561 0.514", "O -0.862 -0.953 1.889", "F -3.246 0.253 1.750", "F -3.342 -0.194 -0.844", "F -2.862 -2.201 0.831", "O -0.982 -1.243 -0.828", "O -1.344 1.209 0.303", "O 1.509 0.129 1.861", "H -1.005 1.109 -3.085", "H 4.425 0.192 0.482", "H 1.999 -1.712 -1.211", "H 1.398 2.288 -0.792", "H -0.722 -1.901 2.037", "H 0.052 -0.517 1.892", "H -0.922 -0.685 -1.644", "H -0.022 -1.389 -0.577", "H -1.383 1.763 1.098", "H -0.420 1.307 -0.078", "H 1.527 0.942 2.385", "H 0.237 0.877 -2.176"], "saddle 3": ["O 1.475 2.053 3.040", "Al 1.239 -0.111 0.187", "O 0.956 1.489 -0.558", "O 1.700 -1.227 -1.121", "O -0.178 -0.785 0.911", "Al -1.325 -0.485 2.134", "O -2.066 -0.721 -1.439", "F -1.135 1.035 2.925", "F -1.355 -1.669 3.368", "F -2.880 -0.472 1.399", "O -0.320 -2.226 -2.431", "O -1.280 1.608 -1.889", "O 2.562 0.170 1.340", "H 1.924 1.390 2.461", "H 1.026 2.249 0.036", "H -1.076 1.760 -2.825", "H 2.478 -1.005 -1.649", "H -1.916 -0.806 -0.471", "H -1.364 -1.365 -1.892", "H -0.206 -2.074 -3.382", "H 0.514 -1.863 -1.986", "H -1.766 0.268 -1.674", "H -0.389 1.618 -1.401", "H 0.545 1.758 3.045", "H 2.837 -0.587 1.874"]}, "run_times": ["search by a learned potential (OrbMol-v2) plus a model of solvation (25 atoms): 803 s on 32 vCPUs (AMD EPYC).", "convergence of saddles, with the descents to their ends, by B3LYP-D4 in C-PCM water, in PySCF, 7 runs (25 atoms): 287 to 1,272 s each on 8 vCPUs (AMD EPYC, Intel Xeon).", "relaxation of the lowest candidates by B3LYP-D4 in C-PCM water, in PySCF, 8 runs (15 to 25 atoms): 189 to 859 s each on 8 vCPUs (AMD EPYC, Intel Xeon).", "search by a learned potential (OrbMol-v2) plus a model of solvation, 7 runs (10 to 25 atoms): 74 to 1,584 s each on 16 vCPUs (AMD EPYC, Intel Xeon).", "vibrations by B3LYP-D4 in C-PCM water, in PySCF, 12 runs (15 to 25 atoms): 202 to 1,437 s each on 16 vCPUs (AMD EPYC, Intel Xeon).", "def2-TZVPD single points in PySCF, in four functionals in SMD water, and in ωB97M-V also in C-PCM and a vacuum, 19 runs (2 to 25 atoms): 11 to 1,510 s each on 4 vCPUs (AMD EPYC, Intel Xeon).", "relaxation of the lowest candidates by B3LYP-D4 in C-PCM water, in PySCF, 4 runs (2 to 10 atoms): 12 to 149 s each on 4 vCPUs (AMD EPYC, Intel Xeon).", "vibrations by B3LYP-D4 in C-PCM water, in PySCF, 4 runs (2 to 10 atoms): 7 to 184 s each on 4 vCPUs (AMD EPYC, Intel Xeon).", "search by a learned potential (OrbMol-v2) plus a model of solvation, 3 runs (2 to 10 atoms): 11 to 229 s each on 4 vCPUs (AMD EPYC)."]}